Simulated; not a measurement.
{"formula": "K2EuNb6F18", "space_group": "R-3", "property": "relaxed structure and formation energy", "method": {"name": "r²SCAN", "program": "dft", "known_error": "On oxides and halides in our tests, it missed measured formation enthalpies by 0.07 eV per atom and volumes by 1% on average. Its competing phases and elements may have used any of our builds. Put on one zero, their energies agreed within 0.13 meV per atom in nine of ten, but about one magnetic run in fifty ended in another state."}, "notes": ["The hull is built from a list of measured and predicted phases of these elements, in the same method. Most of those were relaxed by a learned potential and then loosely by DFT, which in a few left the potential's cell as it was.", "In our tests the cohesive energies of 22 transition metals missed by 0.4 eV per atom on average, and a compound carries its elements' errors in proportion.", "A label such as F1 counts that element's sites, in the structure's order.", "The formation energy is relative to bcc K, distorted bcc Eu (antiferromagnetic in r²SCAN), bcc Nb and F₂ molecules.", "Our list of phases has no other structure of this formula, so none was compared.", "r²SCAN can make the volume of a compound of divalent Eu 5% too small.", "r²SCAN can choose the wrong magnetic order, or give one to a crystal that really has none."], "caution": "Some of these results are doubtful; see the notes after them.", "structure": {"cell": {"a": 7.884, "c": 22.586}, "sites": [["K", "6c", 0, 0, 0.2778], ["Eu", "3a", 0, 0, 0], ["Nb", "18f", 0.041, 0.2189, 0.5496], ["F", "18f", 0.0453, 0.268, 0.9389], ["F", "18f", 0.0602, 0.2398, 0.1685], ["F", "18f", 0.0429, 0.2319, 0.3914]], "relaxed_in": "r²SCAN", "before_relaxation": {"source": "a guess, made by putting other elements into another crystal's structure, and relaxing or resizing it with learned potentials", "space_group": "R-3", "cell": {"a": 8.018, "c": 22.47}, "sites": [["K", "6c", 0, 0, 0.2693], ["Eu", "3a", 0, 0, 0], ["Nb", "18f", 0.0501, 0.2207, 0.5502], ["F", "18f", 0.0353, 0.2533, 0.9402], ["F", "18f", 0.049, 0.2442, 0.169], ["F", "18f", 0.0532, 0.2356, 0.3907]]}}, "values": {"formation_energy_eV_per_atom": -3.134, "energy_above_hull_meV_per_atom": 3, "cohesive_energy_eV_per_atom": 5.29, "band_gap_eV": 0.09, "gap_is_direct": false, "least_direct_gap_eV": 0.1, "density_g_per_cm3": 4.63, "volume_Å3_per_atom": 15.01, "magnetic_order": "ferromagnetic", "kind_of_order_is_decided_in_this_method": false, "net_moment_μB_per_formula_unit": 7.0, "dimensions_of_bonding": 3, "is_polar": false, "nearest_neighbours_Å": {"Nb–F": 2.09, "Eu–F": 2.4, "K–F": 2.81}, "neighbours": {"K": "12 F at 2.81 to 3.07 Å [KF₁₂ anticuboctahedron]", "Eu": "6 F at 2.40 Å [EuF₆ octahedron]", "Nb": "5 F (2 at 2.09 and 3 at 2.11 Å) and 4 Nb at 2.75 Å [NbF₅ square pyramid]", "F1": "1 Nb at 2.11 Å, 1 Eu at 2.40 Å and 1 K at 2.81 Å", "F2": "2 Nb at 2.09 Å (82° apart) and 1 K at 3.00 Å", "F3": "2 Nb at 2.11 Å (81° apart) and 2 K at 3.02 and 3.07 Å"}, "shortest_distances_of_other_pairs_Å": {"K–Nb": 3.76}, "lowest_mixture_of_other_formulas": [{"formula": "K2Nb3F9", "space_group": "C2/m", "share_of_atoms": 0.518, "formation_energy_eV_per_atom": -3.029, "structure_is_from": "Alexandria"}, {"formula": "Nb2F5", "space_group": "Im-3m", "share_of_atoms": 0.342, "formation_energy_eV_per_atom": -3.022, "structure_is_from": "the Materials Project"}, {"formula": "Eu5F12", "space_group": "I4/m", "share_of_atoms": 0.126, "formation_energy_eV_per_atom": -4.224, "structure_is_from": "our own calculations"}, {"formula": "Nb", "share_of_atoms": 0.013}], "energy_above_that_mixture_meV_per_atom": 3}, "notes_on_the_results": {"notes": ["DFT reaches this structure both by itself and after a learned potential has taken the relaxation's first steps. No distortion of lower symmetry was looked for, except any that an order of spins or orbitals brings, so the crystal may be unstable against one.", "Through its 6 F, Eu shares corners with 6 Nb. Through its 5 F, Nb shares corners with 1 Eu and 4 Nb (Nb–F–Nb 81 to 82°). That count leaves out K.", "The magnetic order is undecided, since the lowest states are too close to rank with confidence. The spins lie 7.9 Å or more apart and hardly couple, so they would be paramagnetic at all but the lowest temperatures.", "The band gap is indirect, from the zone-boundary point k = (0, 0, 1.5) to the zone-boundary point k = (0, 0.5, 1). Both edges of the gap belong to the majority spin. The least direct gap within one spin lies at the zone-boundary point k = (0.5, 0, 0.5). r²SCAN puts europium's filled 4f states too high, so the real gap may be much wider than r²SCAN's. Here k is in the reciprocal axes of the conventional cell."]}, "run_times": {"relaxation_and_ground_state": ["The learned potential PET-OMat, first guess at the structure, which DFT may not use (27 atoms): 12 s on 4 vCPUs (AMD EPYC).", "r²SCAN single point, 2 runs (27 atoms, 25 k-points, spin-polarised): 8.1 to 29 min each on 4 vCPUs (Intel Xeon).", "r²SCAN single point (27 atoms, 25 k-points, spin-polarised): 81 s on 16 vCPUs (AMD EPYC).", "r²SCAN relaxation, 2 runs (27 atoms, spin-polarised): 37 s (50 k-points, 5 steps) and 68 s (100 k-points, 7 steps) on 16 vCPUs.", "r²SCAN single point, 17 runs (spin-polarised): from 9 s (27 atoms, 50 k-points, light settings) to 5.4 min (54 atoms, 160 k-points) on 16 vCPUs, summing to 15 min.", "r²SCAN single point with band energies, 2 runs (27 atoms, 320 k-points, spin-polarised): 63 s (bands at 36 k-points) and 74 s (bands at 115 k-points) on 16 vCPUs (Intel Xeon).", "Together these used 7.9 vCPU-hours."]}}